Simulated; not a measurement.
{"formula": "CdFe2O4", "space_group": "Fd-3m", "property": "phonon spectrum", "method": {"name": "harmonic phonons by finite displacements in r²SCAN+U", "program": "The DFT code for the forces and phonopy 4.13 for the interpolation, with our own scripts for the force constants and sums", "known_error": "In our tests of r²SCAN on magnetic insulators, mostly with a U, the highest optical frequency at Γ, without any longitudinal shift, was typically 1% from the measured one and at worst 35% (17 crystals), and the entropy, which lacks the spins' part, up to 22% too low (4)."}, "notes": ["The force constants are from frozen waves at 4 distinct wavevectors, on a superlattice that is at least 12 Å across.", "Its magnetic state has less symmetry than its space group, as has any distortion that comes with it, which can split modes, and where it makes two kinds of one named point, the softer is listed.", "The LO–TO splitting is from Born charges and ε∞ found by perturbation theory with PBEsol+U, on the crystal as relaxed in PBEsol+U, with a U of 3.5 eV on Fe, so the longitudinal modes and the highest frequency are less sure than the rest.", "The sums over the modes are given whether or not the crystal survives to each temperature, and leave out anharmonicity, thermal expansion and the spins' part.", "An instability between the calculated wavevectors could be missed, as could a weak one to a uniform strain.", "The Debye temperature is that of a Debye spectrum with the same mean frequency, and can lie far from the usual one, which rests on the sound waves.", "The dispersion's lines are in the reciprocal axes of the conventional cell, and run from Γ up to the wave that doubles the primitive cell. A point with * is interpolated, which is least sure for the lowest branches, and can make a real mode imaginary. At ζ = 0 the longitudinal modes have their shift for that direction. The moments make some equivalent directions unlike. Each line is only one of those, and its indices don't say which.", "The remaining notes are on the crystal's structure and ground state.", "In our tests on oxides, the gap in r²SCAN with a U missed measured ones by 0.5 eV on average, and was about as often too wide as too narrow.", "r²SCAN+U can choose the wrong magnetic order, or give one to a crystal that really has none."], "caution": "The crystal's structure or ground state is in some doubt; see the notes after the results.", "values": {"has_imaginary_modes": false, "highest_frequency_cm-1": 664, "optical_frequencies_at_gamma_cm-1": [125, 127, 127, 127, 130, 130, 130, 132, 132, 205, 206, 282, 282, 284, 295, 298, 298, 315, 315, 316, 342, 343, 343, 344, 346, 399, 438, 438, 440, 451, 454, 522, 524, 524, 560, 562, 562, 640, 664], "frequencies_at_zone_boundary_cm-1": {"L": [66, 67, 92, 93, 114, 126, 136, 139, 139, 184, 185, 215, 215, 230, 257, 283, 285, 286, 286, 300, 302, 308, 313, 334, 337, 360, 378, 378, 428, 430, 454, 459, 462, 517, 522, 524, 546, 547, 589, 593, 637, 646], "X": [86, 87, 89, 90, 126, 126, 138, 138, 174, 175, 216, 217, 227, 230, 242, 242, 285, 289, 292, 298, 316, 318, 318, 319, 347, 347, 399, 401, 411, 412, 487, 492, 500, 502, 517, 517, 531, 534, 591, 592, 629, 631]}, "dispersion_cm-1": {"(ζ, 0, 0)": {"ζ = 0": [0, 0, 0, 125, 127, 127, 128, 130, 130, 130, 132, 132, 205, 206, 282, 282, 284, 298, 298, 315, 315, 316, 318, 342, 343, 343, 344, 399, 438, 438, 440, 451, 454, 472, 524, 524, 560, 562, 562, 587, 640, 664], "ζ = 1/2*": [60, 61, 99, 99, 104, 114, 141, 143, 146, 155, 171, 173, 194, 223, 281, 284, 287, 294, 298, 302, 310, 315, 316, 334, 339, 363, 364, 374, 428, 442, 453, 456, 472, 484, 521, 521, 554, 554, 577, 589, 631, 656], "ζ = 1": [87, 88, 89, 92, 124, 124, 139, 139, 174, 174, 217, 217, 229, 234, 243, 244, 290, 290, 293, 302, 312, 313, 313, 313, 346, 349, 399, 399, 411, 411, 484, 492, 500, 500, 519, 519, 530, 535, 591, 591, 630, 630]}, "(ζ, ζ, 0)": {"ζ = 0": [0, 0, 0, 125, 127, 127, 127, 130, 130, 130, 132, 133, 205, 206, 282, 282, 284, 296, 298, 314, 315, 316, 321, 342, 343, 344, 344, 399, 438, 438, 440, 451, 454, 474, 523, 524, 560, 562, 562, 585, 640, 664], "ζ = 1/2*": [59, 85, 98, 101, 113, 125, 132, 148, 156, 166, 174, 194, 215, 230, 269, 277, 286, 292, 296, 299, 304, 308, 311, 334, 348, 352, 381, 382, 421, 430, 448, 469, 474, 507, 519, 527, 545, 547, 583, 600, 627, 649], "ζ = 1": [86, 87, 89, 90, 126, 126, 138, 138, 174, 175, 216, 217, 227, 230, 242, 242, 285, 289, 292, 298, 316, 318, 318, 319, 347, 347, 399, 401, 411, 412, 487, 492, 500, 502, 517, 517, 531, 534, 591, 592, 629, 631]}, "(ζ, ζ, ζ)": {"ζ = 0": [0, 0, 0, 125, 127, 127, 127, 130, 130, 130, 132, 133, 205, 206, 282, 282, 284, 296, 298, 314, 315, 316, 322, 342, 343, 344, 345, 399, 438, 438, 440, 451, 454, 475, 523, 524, 560, 562, 562, 584, 640, 664], "ζ = 1/4*": [41, 43, 100, 107, 108, 125, 127, 134, 139, 156, 158, 163, 211, 212, 281, 281, 287, 297, 302, 304, 309, 311, 313, 333, 338, 361, 363, 377, 433, 435, 446, 455, 457, 495, 521, 522, 555, 557, 573, 594, 635, 659], "ζ = 1/2": [66, 67, 92, 93, 114, 126, 136, 139, 139, 184, 185, 215, 215, 230, 257, 283, 285, 286, 286, 300, 302, 308, 313, 334, 337, 360, 378, 378, 428, 430, 454, 459, 462, 517, 522, 524, 546, 547, 589, 593, 637, 646]}}, "density_of_states": {"bin_width_cm-1": 40, "percent_of_modes": [0, 3, 9, 10, 5, 6, 4, 18, 7, 5, 5, 6, 5, 8, 5, 3, 2]}, "mean_frequency_cm-1": 328, "mean_frequency_by_element_cm-1": {"Cd": 134, "Fe": 235, "O": 423}, "debye_temperature_of_the_mean_frequency_K": 629, "widest_gap_cm-1": 24, "branch_groups": [{"branches": 40, "range_cm-1": [0, 601], "kinetic_energy_percent": {"O": 55, "Fe": 30, "Cd": 15}}, {"branches": 2, "range_cm-1": [625, 664], "kinetic_energy_percent": {"O": 98}}], "zero_point_energy_meV_per_atom": 61.0, "vibrational_free_energy_meV_per_atom": {"50 K": 61, "100 K": 59, "200 K": 50, "298 K": 33, "600 K": -57, "1000 K": -233}, "vibrational_entropy_J_per_K_mol_atoms": {"50 K": 1.3, "100 K": 4.9, "200 K": 13.2, "298 K": 20.4, "600 K": 35.7, "1000 K": 48.0}, "isochoric_heat_capacity_J_per_K_mol_atoms": {"50 K": 2.9, "100 K": 8.1, "200 K": 16.0, "298 K": 19.8, "600 K": 23.4, "1000 K": 24.4}, "isochoric_specific_heat_at_298_K_J_per_g_K": 0.482, "mean_on_site_force_constant_N_per_m": {"Cd": 166, "Fe": 219, "O": 185}, "rms_displacement_along_one_axis_at_298_K_Å": {"Cd": 0.081, "Fe": 0.074, "O": 0.079}, "rms_displacement_along_one_axis_at_0_K_Å": {"Cd": 0.037, "Fe": 0.04, "O": 0.054}}, "measured": ["Measured: highest zone-centre phonon 644 cm⁻¹ (powder, Raman).", "Measured: standard entropy 168 J/(mol K) (298 K)."], "structure": {"origin_choice": 2, "cell": {"a": 8.733}, "sites": [["Cd", "8a", 0.125, 0.125, 0.125], ["Fe", "16d", 0.5, 0.5, 0.5], ["O", "32e", 0.2673, 0.2673, 0.2673]], "relaxed_in": "r²SCAN+U (U = 2.5 eV on Fe)", "starting_structure": "a calculated one from the Materials Project"}, "ground_state": {"method": "r²SCAN+U", "program": "dft", "energy_above_hull_meV_per_atom": 15, "magnetic_order": "antiferromagnetic"}, "notes_on_the_results": {"notes": ["The optical frequencies at Γ are without the shift of the longitudinal modes, which takes none above the highest.", "The zone's boundary is listed only where a wave doubles the cell. The softest mode there has 44% of its kinetic energy on Cd, 38% on Fe and 18% on O, and moves the atoms mostly across the wavevector. Fe moves furthest.", "The forces are those of its calculated antiferromagnetic order at 0 K.", "The remaining notes are on the crystal's structure and ground state.", "In its magnetic order, a distortion strains the crystal by up to 0.5%, which is averaged out in the structure that is given."]}, "run_times": {"this_property": ["r²SCAN+U single point (28 atoms, 64 k-points, spin-polarised): 27 s on 4 vCPUs (AMD EPYC).", "r²SCAN+U single point, 50 runs (spin-polarised): from 21 s (28 atoms, 64 k-points) to 85 s (56 atoms, 32 k-points) on 16 vCPUs, summing to 44 min.", "PBEsol+U single point, 2 runs (28 atoms, spin-polarised): 13 s (36 k-points) and 52 s (108 k-points) on 4 vCPUs (AMD EPYC).", "PBEsol+U relaxation (28 atoms, 36 k-points, spin-polarised, 5 steps): 12 s on 16 vCPUs (AMD EPYC).", "PBEsol+U single point with band energies, 3 runs (28 atoms, 108 k-points, spin-polarised): from 16 s (bands at 6 k-points) to 31 s (bands at 43 k-points) on 16 vCPUs (AMD EPYC), summing to 66 s.", "PBEsol+U DFPT permittivity and Born charges with their ground state (28 atoms, 54 k-points, further k-points of its own for the field's response, spin-polarised): 64 s on 16 vCPUs (AMD EPYC).", "phonopy, phonon spectrum and thermal properties from given force constants (14 atoms): 5 s on 4 vCPUs (AMD EPYC).", "phonopy, phonon density of states from given force constants (14 atoms): 3 s on 4 vCPUs (AMD EPYC).", "phonopy, phonon dispersion from given force constants (14 atoms): 2 s on 4 vCPUs (AMD EPYC).", "Together these used 13 vCPU-hours."]}}